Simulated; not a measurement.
{"formula": "Cu2GaAlO4", "space_group": "P-3m1", "property": "vacancy", "of": {"defect": "Ga vacancy", "charge": 0}, "method": {"name": "r²SCAN supercell, relaxed in a fixed cell", "program": "dft", "known_error": "In 25 pure metals the vacancy's energy was 0.3 eV from the measured one on average and up to 1.1 eV off, and five vacancies other than O's in compounds with a gap were 0.2 to 1.1 eV too low; no alloy or metallic compound was checked, and of magnetic compounds only two oxides, whose O vacancies were 0.3 and 0.9 eV too high."}, "notes": ["It is in a supercell of 96 atoms that repeats every 10.1 Å.", "In the compound the chemical potential of Ga is at most its element's, and wherever it is lower, the vacancy costs less by as much.", "Only the neutral defect was calculated, though in a crystal with a gap a charged one may cost less.", "The remaining notes are on the crystal's structure and ground state.", "r²SCAN binds monovalent Cu in oxides too weakly against divalent Cu and the metal, by about 0.1 eV for each Cu atom in our test against measurement. So it makes Cu₂O unstable against CuO and Cu, though the real one is stable.", "r²SCAN puts Cu's and Ag's filled d levels too high, so such a compound's gap is typically 0.8 to 1.5 eV too narrow, and can close."], "caution": "Some of these results are doubtful; see the notes after them.", "structure": {"cell": {"a": 2.905, "c": 11.375}, "sites": [["Cu", "2d", "1/3", "2/3", 0.2534], ["Ga", "1a", 0, 0, 0], ["Al", "1b", 0, 0, 0.5], ["O", "2d", "1/3", "2/3", 0.0905], ["O", "2d", "1/3", "2/3", 0.4167]], "relaxed_in": "r²SCAN", "starting_structure": "a calculated one from the Open Quantum Materials Database"}, "values": {"formation_energy_with_its_atom_put_in_its_element_eV": 5.78, "the_same_with_no_atom_moved_eV": 7.65, "element_as": "α-Ga (space group Cmce)", "change_of_net_moment_muB": 3.0}, "ground_state": {"method": "r²SCAN", "program": "dft", "energy_above_hull_meV_per_atom": 10, "magnetic_order": "none"}, "notes_on_the_results": {"notes": ["Relaxing moves the nearest atoms: 6 O by 0.16 Å outwards.", "The crystal's gap in r²SCAN is 1.72 eV, and the vacancy leaves 3.1 electrons in it, about 0.2 eV above the valence band, and 3.0 empty states in it, about 0.3 eV above the valence band (from −0.1 to 0.4 eV in this cell).", "Many real oxides, nitrides and halides trap a hole on one or two anions beside a cation's vacancy, and a functional without exact exchange tends to spread it. So such a vacancy's empty levels may lie much deeper in the gap, and nothing here shows that it is a shallow acceptor.", "A learned potential (PET-OMat) gave DFT its first guess, and found no other low minimum by pushing the atoms around this vacancy. Four further starting structures for DFT had a new bond between two of the vacancy's anions, or one anion moved into the empty site. Those gave no clearly lower form."]}, "run_times": {"this_property": ["The learned potential PET-OMat, relaxations of a supercell with a vacancy (95 atoms, 1 defect position): 56 s on 16 vCPUs (AMD EPYC).", "r²SCAN relaxation in a fixed cell, 11 runs (2×2×2 k-mesh): from 19 s (95 atoms, 5 steps) to 1.7 min (95 atoms, 12 steps) on 16 vCPUs (AMD EPYC), summing to 9.0 min.", "r²SCAN single point, 22 runs (95 atoms, spin-polarised): from 23 s to 75 s (both of those: 2×2×2 k-mesh) on 16 vCPUs (AMD EPYC), summing to 18 min.", "r²SCAN single point, 2 runs (8 atoms): 4 s (324 k-points) and 7 s (96 k-points) on 4 vCPUs (Intel Xeon 6975P-C).", "Together these used 7.5 vCPU-hours.", "Its runs, timed or not, include those on the perfect crystal, but not any shared ones behind its element's energy."]}}